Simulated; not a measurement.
{"formula": "TlAg2MnCl6", "space_group": "P1", "property": "electric field gradients and quadrupole couplings", "method": {"name": "r²SCAN+U+rVV10 (U = 1.7 eV on Mn)", "program": "dft", "known_error": "In our tests on 74 crystals, none a known magnet or with a U, 83 quadrupole couplings lay typically 10% from the measured ones, but small ones can be far off, and in four salts with nearly degenerate d orbitals Fe's Mössbauer splittings were mostly 1.6 to 3 times too large."}, "notes": ["The gradients are for atoms at rest. Vzz is the tensor's principal value of largest size. A coupling is the size of eQVzz/h, for the isotope's tabulated quadrupole moment Q (Stone, IAEA, INDC(NDS)-0833, 2021). A site's number counts its element's sites in the structure's order.", "Spin–orbit coupling is left out, which can move the gradients at and beside Tl. In our tests it moved some heavy elements' by next to nothing, and Bi's in Bi₂Se₃ by over half.", "We haven't compared a gradient at Tl with measurement, so the known error doesn't cover it.", "The gradients are those of the magnetic state, whose order, uneven filling of the orbitals or slight distortion can give a site a gradient or an asymmetry that the structure's symmetry forbids. Where it makes a site's atoms differ, the largest is given. An NQR line leaves out the hyperfine field of that order, which would split it.", "The remaining notes are on the crystal's structure and ground state.", "r²SCAN+U+rVV10 can choose the wrong magnetic order, or give one to a crystal that really has none."], "caution": "Some of these results are doubtful; see the notes after them.", "values": {"sites": {"Tl": {"Vzz_1e21_V_per_m2": 7.98, "asymmetry": 0.26}, "Ag1": {"Vzz_1e21_V_per_m2": -2.71, "asymmetry": 0.77}, "Ag2": {"Vzz_1e21_V_per_m2": 1.8, "asymmetry": 0.51}, "Mn": {"Vzz_1e21_V_per_m2": -0.46, "asymmetry": 0.65, "isotope": "55Mn", "quadrupole_coupling_size_MHz": 3.64, "highest_NQR_line_MHz": 1.02}, "Cl1": {"Vzz_1e21_V_per_m2": 13.3, "asymmetry": 0.37, "Vzz_axis": "towards a neighbouring Ag", "isotope": "35Cl", "quadrupole_coupling_size_MHz": 26.2, "highest_NQR_line_MHz": 13.4}, "Cl2": {"Vzz_1e21_V_per_m2": -9.06, "asymmetry": 0.38, "Vzz_axis": "at 85° to its shortest bond (to Mn)", "isotope": "35Cl", "quadrupole_coupling_size_MHz": 17.9, "highest_NQR_line_MHz": 9.16}, "Cl3": {"Vzz_1e21_V_per_m2": 9.35, "asymmetry": 0.78, "Vzz_axis": "towards a neighbouring Ag", "isotope": "35Cl", "quadrupole_coupling_size_MHz": 18.5, "highest_NQR_line_MHz": 10.1}, "Cl4": {"Vzz_1e21_V_per_m2": -9.72, "asymmetry": 0.26, "Vzz_axis": "at 87° to its shortest bond (to Mn)", "isotope": "35Cl", "quadrupole_coupling_size_MHz": 19.2, "highest_NQR_line_MHz": 9.71}, "Cl5": {"Vzz_1e21_V_per_m2": 8.2, "asymmetry": 0.77, "Vzz_axis": "towards a neighbouring Ag", "isotope": "35Cl", "quadrupole_coupling_size_MHz": 16.2, "highest_NQR_line_MHz": 8.87}, "Cl6": {"Vzz_1e21_V_per_m2": 9.25, "asymmetry": 1.0, "isotope": "35Cl", "quadrupole_coupling_size_MHz": 18.3, "highest_NQR_line_MHz": 10.5}}}, "structure": {"cell": {"a": 6.741, "b": 7.316, "c": 6.686, "alpha": 90.76, "beta": 118.62, "gamma": 117.26}, "sites": [["Tl", "1a", 0, 0, 0], ["Ag", "1a", 0.4046, 0.6031, 0.2017], ["Ag", "1a", 0.4422, 0.1606, 0.7101], ["Mn", "1a", 0.0531, 0.59, 0.5241], ["Cl", "1a", 0.3403, 0.8623, 0.3844], ["Cl", "1a", 0.2439, 0.3886, 0.4491], ["Cl", "1a", 0.4644, 0.8401, 0.9353], ["Cl", "1a", 0.6002, 0.3896, 0.1288], ["Cl", "1a", 0.9423, 0.8777, 0.5314], ["Cl", "1a", 0.9001, 0.3823, 0.7696]], "relaxed_in": "r²SCAN+U+rVV10 (U = 1.7 eV on Mn)", "starting_structure": "a calculated one from the Alexandria database"}, "ground_state": {"method": "r²SCAN+U+rVV10", "program": "dft", "energy_above_hull_meV_per_atom": 57, "magnetic_order": "ferromagnetic"}, "notes_on_the_results": {"notes": ["By Löwdin's projections, Cl1's p orbital along the axis of Vzz holds 1.71 electrons, and the two across it 1.89 each on average; Cl3's p orbital along the axis of Vzz holds 1.76 electrons, and the two across it 1.88 each on average; Cl4's p orbital along the axis of Vzz holds 1.94 electrons, and the two across it 1.82 each on average. These counts move charge from anions to cations, so they compare only between sites with like neighbours, and to about 0.03 electron. In our tests an imbalance of under 0.2 electron followed the gradient poorly.", "At Tl, Ag1, Ag2 and Mn, a coarser mesh of k-points may change the gradient by up to a quarter, or by 0.04 × 10²¹ V/m² where it is small.", "Where the asymmetry is near 1, Vzz's sign and axis say little.", "The remaining notes are on the crystal's structure and ground state.", "The crystal's relaxation moved far from the starting structure.", "The electrons with a U may settle in several states, and this is the lowest that a search found in this cell.", "The crystal comes out as a metal with its U, which suits insulators: a U favours moments, and an order of charges or orbitals that would open a gap can be missed."]}, "run_times": {"this_property": ["r²SCAN+U+rVV10 single point with electric field gradients, 2 runs (10 atoms, spin-polarised): 6.6 min (900 k-points) and 13 min (1,584 k-points) on 16 vCPUs (Intel Xeon).", "r²SCAN+U+rVV10 single point (10 atoms, 384 k-points, spin-polarised): 5.3 min on 16 vCPUs (Intel Xeon).", "Together these used 6.7 vCPU-hours."]}}